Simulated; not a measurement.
{"formula": "V3Co", "space_group": "Pm-3n", "property": "surface energy and work function", "of": {"face": "(1 0 0)", "terminations": ["half a plane of V, with V2Co at 1.15 Å beneath it as cut", "half a plane of V, with V2Co at 1.15 Å beneath it as cut"]}, "method": {"name": "r²SCAN on a slab", "program": "dft", "known_error": "In our r²SCAN tests, work functions were 0.2 eV too low on average and up to 0.7 (37 faces of 16 crystals), and five elements' mean surface energies within 21% of measurement; compounds' are untested."}, "notes": ["The slab has no spin, so any moment that Co would take up at the face is left out.", "The surface stress is rough: in our test on one face of a metal, it went from 0.8 to 1.9 N/m with the mesh and the thickness.", "The cut leaves half of one plane on each side, and a face that ends in a whole plane can have very different values.", "The cut breaks 42.2 V–V (2.31 to 2.83 Å) and 28.2 V–Co (2.58 Å) bonds per nm², for the two new faces together.", "The slab's two sides end in the same planes, but their atoms may lie differently, so its energy and stress are their means, and any pair of numbers has one for each.", "The slab is bare and stoichiometric. A learned potential (PET-OMat) chose its cut and starting positions, from which r²SCAN relaxed it, with its middle held. A reconstruction may have been missed, and no other thickness was tried."], "values": {"mean_surface_energy_J_per_m2": 3.24, "work_function_eV": [4.28, 4.3], "mean_tensile_surface_stress_averaged_over_directions_N_per_m": 3.0, "outer_atoms_move_out_from_slab_middle_A": [{"V": -0.1}, {"V": -0.15}]}, "structure": {"cell": {"a": 4.616}, "sites": [["V", "6c", 0.25, 0, 0.5], ["Co", "2a", 0, 0, 0]], "relaxed_in": "r²SCAN", "starting_structure": "a calculated one from the Materials Project", "slab": {"atoms": 48, "thickness_A": 13.8, "surface_cell": {"a": 4.62, "b": 9.23, "gamma": 90.0}}}, "ground_state": {"method": "r²SCAN", "program": "dft", "energy_above_hull_meV_per_atom": 0, "magnetic_order": "none"}, "notes_on_the_results": {"notes": ["Another cut of this face gives 3.2 J/m², as the mean of its two sides.", "Another cut of this face gives 3.25 J/m²."]}, "run_times": {"this_property": ["The learned potential PET-OMat, first guess at the structure, which DFT may not use (8 atoms): 9 s on 4 vCPUs (Intel Xeon).", "The learned potential PET-OMat, screening and relaxations of candidate slabs, 4 runs (at most 112 atoms): from 40 s (1 face) to 1.7 min (8 faces) on 16 vCPUs (AMD EPYC), summing to 4.3 min.", "r²SCAN relaxation in a fixed cell, 7 runs (cell with vacuum): from 2.2 min (24 atoms, 64 k-points, 6 steps) to 23 min (64 atoms, 24 k-points, 6 steps) on 16 vCPUs, summing to 54 min.", "r²SCAN single point, 11 runs: from 28 s (16 atoms, 1,215 k-points) to 9.7 min (64 atoms, 45 k-points, cell with vacuum) on 16 vCPUs, summing to 36 min.", "r²SCAN single point, 3 runs (8 atoms): from 18 s to 54 s (both of those: 2,160 k-points) on 4 vCPUs (AMD EPYC), summing to 1.9 min.", "Together these used 25 vCPU-hours.", "These runs were for 7 cuts of its faces together."]}}